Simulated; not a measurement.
{"formula": "AuBe", "space_group": "P2_13", "property": "optical response and colour of a metal", "method": {"name": "r²SCAN", "program": "dft", "known_error": "In our tests on 21 metals, its reflectance near 633 nm missed the measured one by 4 percentage points in the median, but by 19 to 28 in copper, TiN and AuAl₂, and in an earlier test by 38 in VN."}, "notes": ["The spectrum is that of independent particles, without local fields or spin–orbit coupling. The free electrons' damping isn't calculated, but taken as 0.1 eV. The transitions between bands are smeared by 0.1 eV, and their lifetimes, which would smooth peaks and dips, are left out.", "A reflectance is a flat surface's at normal incidence, and the colour is that of its mirror reflection in daylight. They and ε are means over polarisations. The film is free-standing and has that mean ε, and the sunlight is AM1.5G. The sphere is far smaller than the wavelength, and a value for a range is a mean over photon energy. The dip is the lowest clear local minimum from 390 to 750 nm, and its place is only rough.", "r²SCAN puts the filled d bands of Au too high, so any transitions from them begin too low, in a true metal by some tenths of an eV.", "The lowest plasmon is taken as the first energy at which ε₁ rises through zero with an ε₂ under 2, or under 5 if that zero is sharp. The strongest peak of energy loss can lie far higher. Over 8 eV ε₁ often grazes zero, so the plasmon can be many eV wide, and another zero could have counted. Its energy hasn't been tested against measurement."], "caution": "The crystal's structure or ground state is in some doubt; see the notes after the results.", "values": {"unscreened_plasma_energy_of_free_electrons_eV": 5.29, "lowest_plasmon_eV": 15.59, "interband_onset_eV": null, "reflectance_percent": {"450 nm": 50, "550 nm": 63, "633 nm": 69, "650 nm": 71}, "permittivity_at_633_nm": {"ε1": -13, "ε2": 17}, "dip_in_reflectance": {"wavelength_nm": 480, "reflectance_percent": 47}, "interband_ε2": {"0.5 eV": 22, "0.75 eV": 17, "1 eV": 40, "1.25 eV": 75, "1.5 eV": 35, "2 eV": 16, "3 eV": 12, "5 eV": 7.5}, "plasmonic_quality_−ε1/ε2_at_633_nm": 0.77, "colour_CIELAB": {"L*": 83, "a*": 3, "b*": 13, "C*": 13}, "sunlight_absorbed_by_an_opaque_piece_percent": 34, "daylight_through_a_10_nm_film_percent": 30, "absorption_of_a_small_sphere_in_water_um2_per_um3": {"400 to 700 nm": 19, "700 to 1350 nm": 2.7}, "mean_interband_ε2_from_800_to_2500_nm": 41}, "structure": {"cell": {"a": 4.687}, "sites": [["Au", "4a", 0.0956, 0.0956, 0.0956], ["Be", "4a", 0.4039, 0.4039, 0.4039]], "relaxed_in": "r²SCAN", "starting_structure": "a measured one from the Crystallography Open Database"}, "ground_state": {"method": "r²SCAN", "program": "dft", "energy_above_hull_meV_per_atom": 0, "magnetic_order": "none"}, "notes_on_the_results": {"notes": ["The mean ε₁ first rises through zero at 0.79 eV, but with an ε₂ of 22 that is too damped to count as a plasmon. The lowest zero that is sharp, or has little loss, is the plasmon at 15.59 eV.", "Up to 8 eV, the mean ε₂ of the transitions between bands has local peaks of 95 at 1.2 eV and 13 at 2.8 eV. It is already over 1 at 0.3 eV, the lowest energy that is looked at, so no onset is given. A clear window, in which it stays under 1 just above the plasmon, is looked for only where the plasmon lies under 5 eV.", "Between 0.5 and 5 eV, a small sphere of it in water absorbs with its most prominent peak at 2.48 eV, where its cross-section for each volume is 26 μm² per μm³ and ε is −3.3 + 10i. By 5 eV that cross-section has risen further, to 69. The sphere's plasmon needs ε₁ near −3.5 and a small ε₂.", "The remaining notes are on the crystal's structure and ground state.", "Learned potentials relaxed some other structures of this formula and put them higher, and DFT didn't calculate them, so one may still be lower."]}, "run_times": {"this_property": ["r²SCAN single point with independent-particle optics (8 atoms, 9×9×9 k-mesh, 34 empty bands): 4.8 min on 4 vCPUs (AMD EPYC)."]}}